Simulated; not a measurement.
{"material": "amorphous Hf₈₇Al₁₃ oxide", "family": "amorphous high-κ oxides", "design": {"base": "Hf", "second": "Al", "second_percent": 13, "third": null, "third_percent": 0, "fourth": null, "fourth_percent": 0, "nitrogen": 0}, "nominal_atomic_percent": {"Al": 4.43, "Hf": 29.64, "O": 65.93}, "method": "The learned potential PET-MAD-S 1.6 cooled 6 melts of about 99 atoms (starting temperature 4100 to 4500 K) at 90 to 280 K/ps, with its pressure corrected to DFT's, to 45% of their starting temperature, and then to 300 K in a few ps. r²SCAN+rVV10 then relaxed each glass's atoms and volume at 0 K. Springs kept the hot anions from pairing. So fast a quench leaves more disorder than a real glass has, and the composition may really crystallise or unmix. VASP then calculated the cells in r²SCAN+rVV10 at one k-point, without spin. A cell counts as relaxed if no force is over 0.15 eV/Å. A learned potential proposes how the ions follow a strain or a field, and directions in which it slides are pinned. That can leave one cell's modulus a fifth too high. The moduli are Voigt's averages, an upper bound. Neighbours are counted within 1.32 times the cation's usual distance to its three nearest anions, and their means are over the cations. The mean bond length averages each kind of bond's median. The formation energy is from the elements' crystals and molecules, whose runs had their own cutoff and k-meshes, with no correction. The electrons' responses are plain r²SCAN's. The spectrum is of independent electrons on a finer mesh, with the empty bands raised by HSE06's shift. Tauc's line is fitted where α is 30,000 to 200,000 per cm, and no gap is given where it ends well below the cells' lowest transitions. The index is at 633 nm, from ε∞ in a finite field, with that spectrum's dispersion.", "check_against_measurements": {"summary": "Against measurements on dense films and bulk glasses of oxides and oxynitrides, this method's mean error, and its root-mean-square error in a change, were: density 1% low and 5% (45 cases); Young's modulus 18% low and 21% (29 cases); index 1% high and 3% (34 cases); dielectric constant κ 3% low and 37% (76 cases); Tauc gap 13% low and 23% (31 cases, and 1 with no value). Over amorphous materials of all sorts, they were 1% high and 2% for 50 bond lengths, and 1% high and 13% for 53 coordination numbers. No formation energy or thermal conductivity was compared.", "properties": {"density": {"bar": "met", "least_change_taken_as_resolved": "12%"}, "Young's modulus": {"bar": "missed, with an error in a change of 21% (23% among films), against a bar of 11% and 64% for predicting no change", "least_change_taken_as_resolved": "26%"}, "refractive index": {"bar": "missed, with an error in a change of 4.1% among films, against a bar of 3.5% and 19% for predicting no change", "least_change_taken_as_resolved": "7%"}, "dielectric constant κ": {"bar": "missed, with an error in a change of 37% (45% among films), against a bar of 15% and 90% for predicting no change", "least_change_taken_as_resolved": "57%"}, "Tauc gap": {"bar": "missed, with an error in a change of 23%, against a bar of 9% and 39% for predicting no change", "least_change_taken_as_resolved": "26%"}, "mean bond length": {"bar": "missed, with an error in a change of 2.7% among films, against a bar of 2% and 22% for predicting no change", "least_change_taken_as_resolved": "4%"}, "mean coordination number": {"bar": "missed, with an error in a change of 13% (15% among films), against a bar of 10% and 69% for predicting no change", "least_change_taken_as_resolved": "17%"}}}, "density_g_per_cm3": {"mean": 8.88, "standard_error": 0.112, "cells": 6}, "youngs_modulus_gpa": {"mean": 152.738, "standard_error": 6.558, "cells": 6}, "refractive_index": {"mean": 2.044, "standard_error": 0.007, "cells": 4}, "static_dielectric_constant": {"mean": 17.045, "standard_error": 0.282, "cells": 4}, "tauc_gap_ev": {"mean": 5.549, "standard_error": 0.047, "cells": 4}, "mean_coordination": {"mean": 6.207, "standard_error": 0.057, "cells": 6}, "mean_bond_length_angstrom": {"mean": 2.08, "standard_error": 0.007, "cells": 6}, "formation_energy_ev_per_atom": {"mean": -3.665, "standard_error": 0.009, "cells": 6}, "reuss_lower_bound_on_youngs_modulus_gpa": 138.091, "neighbours": {"Al": {"O": {"number": 4.731, "median_distance_angstrom": 1.816}}, "Hf": {"O": {"number": 6.424, "median_distance_angstrom": 2.108}}, "O": {"Al": {"number": 0.313, "median_distance_angstrom": 1.816}, "Hf": {"number": 2.893, "median_distance_angstrom": 2.108}}}, "spectrum": {"note": "Near and below the gap it includes the defect states that so fast a quench leaves.", "photon_energy_ev": [4.5, 5.0, 5.5, 6.0, 6.5, 7.0, 7.5, 8.0, 8.5], "epsilon_2": [0.0, 0.005, 0.029, 0.294, 1.111, 2.457, 3.943, 4.845, 5.11]}, "notes_on_the_results": {"remarks": ["1 of the 6 melts showed Bragg peaks at first, and ended amorphous only when cooled again, faster.", "HSE06's highest filled and lowest empty levels at Γ, which may be a defect's, lie 5.45, 4.99, 5.47, 5.52 eV apart in the cells. It puts the six levels on each side of the gap 1.12 eV further apart, on average, than r²SCAN does.", "Tauc's line is fitted to the cells' mean r²SCAN spectrum of independent electrons, raised by that much, where α is 30,000 to 200,000 cm⁻¹. α first reaches 10,000 cm⁻¹ at 5.70 eV and 100,000 cm⁻¹ at 6.40 eV.", "The cells' own indices are 2.043, 2.030, 2.064, 2.036, and those cells' mean density is 8.757 g/cm³."]}, "run_times": ["melt and quench on the learned potential PET-MAD-S 1.6, 3 runs (97 to 100 atoms): 3,828 to 5,581 s each on 4 vCPUs (AMD EPYC, Intel Xeon).", "r²SCAN+rVV10 relaxation in VASP, 6 runs (97 to 102 atoms): 301 to 987 s each on 16 vCPUs (AMD EPYC, Intel Xeon).", "r²SCAN response to a field in VASP, 4 runs (97 to 102 atoms): 856 to 1,935 s each on 16 vCPUs (AMD EPYC, Intel Xeon).", "r²SCAN+rVV10 force constants in VASP, 4 runs (97 to 102 atoms): 521 to 941 s each on 16 vCPUs (AMD EPYC, Intel Xeon).", "r²SCAN+rVV10 elastic constants in VASP, 6 runs (97 to 102 atoms): 749 to 2,275 s each on 16 vCPUs (AMD EPYC, Intel Xeon).", "HSE06 levels in VASP, 4 runs (97 to 102 atoms): 165 to 264 s each on 16 vCPUs (AMD EPYC, Intel Xeon).", "r²SCAN optical spectrum in VASP, 4 runs (97 to 102 atoms): 499 to 755 s each on 16 vCPUs (AMD EPYC, Intel Xeon).", "melt and quench on the learned potential PET-MAD-S 1.6 (with VASP's single points, to correct its pressure), 3 runs (97 to 102 atoms): 5,303 to 9,723 s each on 4 vCPUs (AMD EPYC, Intel Xeon)."]}